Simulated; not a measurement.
{"formula": "Rb2CaF4", "space_group": "I4/mmm", "property": "Bader charges", "method": {"name": "r²SCAN, with Bader's analysis of the density", "program": "our DFT code", "known_error": "In our tests on over 100 crystals, our DFT code's and VASP's mean charges of an element differed by 0.01 e in the median, and by about 0.3 e at most, in perchlorates, where our DFT code's match a calculation with all the electrons."}, "notes": ["A Bader charge is not an oxidation state: in a salt it's usually smaller, and in an alloy it also counts how the atoms share the space.", "Our own script averages the atoms' charges, and gives any maximum of the density on a bond between two like atoms of a non-metal or metalloid to those atoms.", "The remaining notes are on the crystal's structure and ground state.", "The gap of a halide in r²SCAN is typically 25 to 35% too narrow, by our tests."], "structure": {"cell": {"a": 4.418, "c": 14.05}, "sites": [["Rb", "4e", 0, 0, 0.3528], ["Ca", "2a", 0, 0, 0], ["F", "4c", 0, 0.5, 0], ["F", "4e", 0, 0, 0.1595]], "relaxed_in": "r²SCAN", "starting_structure": "a calculated one, made by putting other elements into a structure from the Materials Project or the Crystallography Open Database and relaxing it with the learned potential PET-OMat"}, "values": {"mean_charges_e": {"Rb": 0.9, "Ca": 1.65, "F": -0.86}, "mean_basin_volumes_Å3": {"Rb": 26.8, "Ca": 11.1, "F": 17.5}}, "ground_state": {"method": "r²SCAN", "program": "our DFT code", "energy_above_hull_meV_per_atom": 6, "magnetic_order": "none"}, "run_times": {"this_property": ["Our DFT code, r²SCAN single point with Bader charges (7 atoms, 288 k-points): 6 s on 4 vCPUs (Intel Xeon)."]}}